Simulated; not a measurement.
{"material": "amorphous Ta₆₄Ti₂₆Zr₁₀ oxide", "family": "amorphous high-κ oxides", "design": {"base": "Ta", "second": "Zr", "second_percent": 10, "third": "Ti", "third_percent": 26, "fourth": null, "fourth_percent": 0, "nitrogen": 0}, "nominal_atomic_percent": {"O": 69.88, "Ta": 19.28, "Ti": 7.83, "Zr": 3.01}, "method": "One cell of this glass, which learned potentials quenched from the melt and DFT then relaxed. One cell's values scatter about the glass's. Springs kept the hot anions from pairing. So fast a quench leaves more disorder than a real glass has, and the composition may really crystallise or unmix. VASP then calculated the cells in r²SCAN+rVV10 at one k-point, without spin. A cell counts as relaxed if no force is over 0.15 eV/Å. A learned potential proposes how the ions follow a strain or a field, and directions in which it slides are pinned. That can leave one cell's modulus a fifth too high. The moduli are Voigt's averages, an upper bound. Neighbours are counted within 1.32 times the cation's usual distance to its three nearest anions, and their means are over the cations. The mean bond length averages each kind of bond's median. The formation energy is from the elements' crystals and molecules, whose runs had their own cutoff and k-meshes, with no correction. The electrons' responses are plain r²SCAN's. The spectrum is of independent electrons on a finer mesh, with the empty bands raised by HSE06's shift. Tauc's line is fitted where α is 30,000 to 200,000 per cm, and no gap is given where it ends well below the cells' lowest transitions. The index is at 633 nm, from ε∞ in a finite field, with that spectrum's dispersion.", "check_against_measurements": {"summary": "Against measurements on dense films and bulk glasses of oxides and oxynitrides, this method's mean error, and its root-mean-square error in a change, were: density 1% low and 5% (45 cases); Young's modulus 18% low and 21% (29 cases); index 1% high and 3% (34 cases); dielectric constant κ 3% low and 37% (76 cases); Tauc gap 13% low and 23% (31 cases, and 1 with no value). Over amorphous materials of all sorts, they were 1% high and 2% for 50 bond lengths, and 1% high and 13% for 53 coordination numbers. No formation energy or thermal conductivity was compared.", "properties": {"density": {"bar": "met", "least_change_taken_as_resolved": "12%"}, "Young's modulus": {"bar": "missed, with an error in a change of 21% (23% among films), against a bar of 11% and 64% for predicting no change", "least_change_taken_as_resolved": "26%"}, "refractive index": {"bar": "missed, with an error in a change of 4.1% among films, against a bar of 3.5% and 19% for predicting no change", "least_change_taken_as_resolved": "7%"}, "dielectric constant κ": {"bar": "missed, with an error in a change of 37% (45% among films), against a bar of 15% and 90% for predicting no change", "least_change_taken_as_resolved": "57%"}, "Tauc gap": {"bar": "missed, with an error in a change of 23%, against a bar of 9% and 39% for predicting no change", "least_change_taken_as_resolved": "26%"}, "mean bond length": {"bar": "missed, with an error in a change of 2.7% among films, against a bar of 2% and 22% for predicting no change", "least_change_taken_as_resolved": "4%"}, "mean coordination number": {"bar": "missed, with an error in a change of 13% (15% among films), against a bar of 10% and 69% for predicting no change", "least_change_taken_as_resolved": "17%"}}}, "atoms_in_the_cell": {"O": 67, "Ta": 18, "Ti": 8, "Zr": 3}, "density_g_per_cm3": 6.29, "youngs_modulus_gpa": 93.076, "mean_coordination": 5.552, "mean_bond_length_angstrom": 1.963, "formation_energy_ev_per_atom": -3.133, "bulk_modulus_gpa": 65.98, "shear_modulus_gpa": 36.792, "failures": [], "structure_from_the_learned_potential": {"cubic_cell_side_angstrom": 10.99, "positions_angstrom": {"O": [[2.818, 4.768, 5.014], [8.88, 3.178, 10.387], [8.092, 7.616, 8.396], [7.09, 1.899, 9.144], [4.733, 9.647, 6.266], [8.245, 1.237, 2.125], [4.514, 2.776, 9.206], [4.896, 7.261, 7.725], [2.394, 6.351, 8.393], [0.185, 9.924, 9.11], [3.023, 6.266, 2.025], [5.036, 4.62, 6.12], [4.55, 0.059, 8.872], [2.446, 10.003, 7.079], [0.763, 9.727, 5.02], [0.406, 4.756, 6.151], [8.132, 6.494, 2.431], [4.697, 7.143, 10.594], [1.106, 0.798, 3.266], [3.425, 10.928, 4.599], [0.72, 3.838, 9.536], [10.551, 2.818, 4.452], [1.973, 8.33, 3.125], [0.088, 2.537, 1.071], [5.633, 7.383, 2.132], [9.492, 0.445, 10.625], [3.055, 5.004, 10.444], [7.164, 3.439, 6.913], [2.885, 3.957, 7.498], [1.27, 0.073, 0.642], [2.588, 2.808, 0.296], [8.369, 8.821, 4.258], [1.869, 3.437, 2.715], [0.873, 5.174, 1.041], [6.515, 0.115, 3.994], [1.918, 2.392, 5.279], [4.414, 4.193, 2.091], [3.723, 1.476, 2.161], [6.659, 10.735, 0.109], [9.568, 0.107, 4.538], [4.261, 9.397, 1.161], [6.238, 2.4, 1.068], [1.624, 7.619, 0.333], [2.988, 8.777, 9.263], [6.487, 6.436, 4.692], [10.332, 7.647, 1.95], [7.254, 7.555, 10.988], [4.765, 2.219, 4.537], [9.816, 10.146, 1.934], [6.385, 0.659, 6.782], [10.707, 6.982, 8.14], [0.278, 0.805, 6.776], [6.658, 3.63, 3.742], [8.621, 5.174, 5.625], [9.512, 9.499, 7.052], [2.001, 1.483, 8.901], [7.212, 9.252, 2.1], [0.585, 5.745, 3.576], [5.849, 9.016, 9.384], [2.695, 7.518, 5.868], [9.685, 8.539, 10.614], [9.492, 5.631, 0.074], [10.283, 7.285, 5.575], [4.302, 8.554, 4.066], [9.331, 4.62, 8.12], [6.639, 4.97, 9.267], [4.136, 1.645, 6.809]], "Ta": [[1.828, 1.549, 1.663], [10.616, 3.964, 10.975], [8.32, 10.654, 3.025], [5.225, 0.407, 5.318], [6.038, 9.046, 0.472], [3.867, 8.001, 2.392], [2.881, 7.005, 10.06], [5.229, 2.653, 2.574], [0.238, 1.162, 4.881], [2.695, 3.214, 9.28], [6.816, 4.624, 5.289], [0.997, 6.923, 2.134], [2.697, 9.278, 5.165], [9.96, 9.035, 5.328], [9.786, 8.419, 8.678], [4.373, 9.316, 8.141], [7.814, 3.701, 8.653], [1.102, 4.145, 4.432]], "Ti": [[8.918, 7.087, 0.83], [7.093, 7.525, 3.364], [10.019, 5.676, 6.71], [2.753, 4.482, 1.275], [1.259, 0.033, 8.074], [10.582, 10.246, 0.241], [5.441, 1.459, 8.229], [3.574, 3.072, 5.828]], "Zr": [[3.466, 5.944, 6.762], [7.775, 1.46, 0.113], [6.355, 6.958, 9.16]]}}, "structure_relaxed_by_dft": {"cubic_cell_side_angstrom": 10.959, "positions_angstrom": {"O": [[2.822, 4.725, 4.991], [8.86, 3.179, 10.348], [8.043, 7.572, 8.371], [7.108, 1.872, 9.1], [4.719, 9.587, 6.22], [8.241, 1.258, 2.126], [4.535, 2.75, 9.187], [4.848, 7.233, 7.707], [2.344, 6.317, 8.352], [0.19, 9.869, 9.095], [3.002, 6.27, 1.986], [5.033, 4.596, 6.107], [4.518, 0.038, 8.863], [2.465, 9.965, 7.079], [0.751, 9.743, 5.035], [0.429, 4.77, 6.141], [8.075, 6.483, 2.454], [4.639, 7.119, 10.583], [1.088, 0.777, 3.244], [3.393, 10.926, 4.624], [0.741, 3.833, 9.498], [10.521, 2.802, 4.445], [1.949, 8.338, 3.104], [0.11, 2.518, 1.043], [5.603, 7.403, 2.104], [9.518, 0.455, 10.6], [3.071, 4.972, 10.403], [7.18, 3.404, 6.851], [2.901, 3.922, 7.47], [1.303, 0.042, 0.623], [2.609, 2.793, 0.3], [8.31, 8.809, 4.262], [1.863, 3.423, 2.705], [0.879, 5.17, 1.021], [6.488, 0.12, 3.961], [1.919, 2.358, 5.266], [4.411, 4.192, 2.097], [3.723, 1.467, 2.167], [6.691, 10.714, 0.061], [9.529, 0.115, 4.545], [4.259, 9.439, 1.122], [6.213, 2.393, 1.032], [1.568, 7.636, 0.32], [2.962, 8.735, 9.244], [6.426, 6.439, 4.694], [10.27, 7.638, 1.963], [7.192, 7.496, 10.957], [4.773, 2.212, 4.519], [9.823, 10.136, 1.954], [6.392, 0.597, 6.787], [10.681, 6.97, 8.163], [0.282, 0.791, 6.792], [6.674, 3.631, 3.71], [8.588, 5.219, 5.645], [9.439, 9.497, 7.053], [2.014, 1.469, 8.902], [7.236, 9.226, 2.06], [0.588, 5.723, 3.559], [5.813, 8.968, 9.359], [2.668, 7.496, 5.834], [9.595, 8.531, 10.602], [9.455, 5.629, 0.094], [10.277, 7.295, 5.575], [4.281, 8.563, 4.012], [9.34, 4.614, 8.11], [6.612, 4.922, 9.202], [4.159, 1.618, 6.789]], "Ta": [[1.835, 1.52, 1.65], [10.596, 3.963, 10.933], [8.295, 10.631, 3.02], [5.214, 0.406, 5.319], [6.021, 9.044, 0.443], [3.837, 8.017, 2.327], [2.831, 6.968, 10.026], [5.239, 2.643, 2.563], [0.263, 1.139, 4.889], [2.716, 3.21, 9.27], [6.804, 4.619, 5.27], [0.971, 6.92, 2.121], [2.686, 9.25, 5.122], [9.905, 9.042, 5.329], [9.728, 8.407, 8.666], [4.334, 9.276, 8.096], [7.817, 3.67, 8.605], [1.078, 4.119, 4.421]], "Ti": [[8.85, 7.074, 0.847], [7.042, 7.525, 3.377], [10.011, 5.697, 6.721], [2.755, 4.457, 1.288], [1.271, 0.021, 8.084], [10.569, 10.198, 0.264], [5.445, 1.415, 8.23], [3.573, 3.051, 5.812]], "Zr": [[3.434, 5.918, 6.731], [7.791, 1.467, 0.115], [6.312, 6.906, 9.141]]}}, "run_times": ["melt and quench on the learned potential PET-MAD-S 1.6 (with VASP's single points, to correct its pressure), 6 runs (96 to 103 atoms): 3,374 to 7,389 s each on 4 vCPUs (AMD EPYC, Intel Xeon).", "r²SCAN+rVV10 relaxation in VASP, 6 runs (96 to 103 atoms): 501 to 2,192 s each on 16 vCPUs (AMD EPYC, Intel Xeon).", "r²SCAN response to a field in VASP, 4 runs (103 atoms): 1,257 to 1,794 s each on 16 vCPUs (AMD EPYC, Intel Xeon).", "r²SCAN+rVV10 force constants in VASP, 4 runs (103 atoms): 470 to 630 s each on 16 vCPUs (AMD EPYC).", "r²SCAN+rVV10 elastic constants in VASP, 6 runs (96 to 103 atoms): 791 to 2,184 s each on 16 vCPUs (AMD EPYC, Intel Xeon).", "HSE06 levels in VASP, 4 runs (103 atoms): 173 to 358 s each on 16 vCPUs (AMD EPYC, Intel Xeon).", "r²SCAN optical spectrum in VASP, 4 runs (103 atoms): 513 to 672 s each on 16 vCPUs (AMD EPYC, Intel Xeon)."]}